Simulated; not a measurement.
{"formula": "V9S8", "space_group": "P1", "property": "dielectric response", "method": {"name": "r²SCAN+U (U = 1 eV on V) finite displacements for the vibrations and the Born charges, by forces and Berry phases, and HSE06 perturbation theory for the electronic permittivity, at 0 K, in its magnetic order", "program": "dft", "known_error": "In our tests of this method on magnetic insulators in which HSE06 gave a value, most of them with a U, the electronic permittivity was typically 5% from the measured one (12 crystals, whose mean errors reached 10%), and the static one typically 7% (15, many measured at room temperature, whose mean errors reached 21%)."}, "notes": ["Perturbation theory here doesn't take r²SCAN with spin, so the electronic permittivity is HSE06's, on the same structure.", "The indices and the reflectance, at normal incidence, hold well below the gap and above the vibrations, and the polarisability is by Clausius and Mossotti's relation. A single permittivity is a mean over directions, and the single index and the reflectance follow from the mean electronic permittivity. The principal indices are listed lowest first, and the birefringence is their spread.", "Tensors have x along a and y in the plane of a and b, and a Born tensor is that of the atom at its site's listed position, with a row for each direction of the field. An element's sites are numbered in the structure's order.", "The listed frequencies are harmonic, at Γ and transverse, with each degenerate set given once. Stability away from Γ wasn't calculated.", "The static permittivity is for a cell that keeps its shape, so it leaves out any part from a piezoelectric strain.", "The remaining notes are on the crystal's structure and ground state.", "r²SCAN can choose the wrong magnetic order, or give one to a crystal that really has none."], "caution": "Some of these results are doubtful; see the notes after them.", "structure": {"cell": {"a": 6.93, "b": 6.479, "c": 6.722, "alpha": 87.77, "beta": 75.42, "gamma": 73.97}, "sites": [["V", "1a", 0, 0, 0], ["V", "1a", 0.0323, 0.6401, 0.2368], ["V", "1a", 0.1411, 0.8185, 0.6022], ["V", "1a", 0.1812, 0.4468, 0.8467], ["V", "1a", 0.368, 0.7227, 0.9215], ["V", "1a", 0.4922, 1.0349, 0.006], ["V", "1a", 0.5357, 0.6429, 0.2444], ["V", "1a", 0.6436, 0.8129, 0.6068], ["V", "1a", 0.8158, 0.7219, 0.9168], ["S", "1a", 0.2119, 0.9256, 0.2532], ["S", "1a", 0.3024, 0.0659, 0.7354], ["S", "1a", 0.3701, 0.4041, 0.1237], ["S", "1a", 0.4626, 0.537, 0.59], ["S", "1a", 0.7017, 0.931, 0.2573], ["S", "1a", 0.7951, 0.0646, 0.7405], ["S", "1a", 0.8755, 0.3964, 0.1113], ["S", "1a", 0.9711, 0.5392, 0.5873]], "relaxed_in": "r²SCAN", "starting_structure": "a guess, made by putting other elements into another crystal's structure, and relaxing or resizing it with learned potentials"}, "values": {"static_permittivity": 20.1, "electronic_permittivity": 13.9, "ionic_permittivity": 6.23, "refractive_index": 3.73, "principal_refractive_indices": [2.935, 3.368, 4.658], "birefringence": 1.723, "reflectance_below_the_gap": 0.333, "electronic_polarisability_Å3_per_formula_unit": 58.1, "static_permittivity_tensor": [[19.8, -1.31, -9.9], [-1.31, 9.94, 0.82], [-9.9, 0.82, 30.6]], "electronic_permittivity_tensor": [[13.3, -0.75, -4.2], [-0.75, 8.77, 0.17], [-4.2, 0.17, 19.6]], "born_charges_e": [{"site": "V1", "mean": 1.13, "tensor": [[0.79, -0.02, -0.46], [0.25, 1.41, 0.12], [0.55, 0.25, 1.19]]}, {"site": "V2", "mean": 4.0, "tensor": [[3.83, 0.02, -1.3], [-0.46, 1.3, -0.03], [-1.73, 0.13, 6.87]]}, {"site": "V3", "mean": -0.41, "tensor": [[1.04, 0.4, 2.12], [0.36, 0.23, -0.12], [0.64, 0.02, -2.5]]}, {"site": "V4", "mean": 1.25, "tensor": [[1.26, 0.25, 0], [0.02, 1.5, 0.19], [-0.2, -0.49, 1.0]]}, {"site": "V5", "mean": -0.51, "tensor": [[-1.53, 0.15, 1.02], [0.24, 0.25, -0.36], [1.99, 0.24, -0.24]]}, {"site": "V6", "mean": 1.03, "tensor": [[2.23, -0.56, 0.27], [-0.37, 1.21, -0.19], [-0.25, -0.09, -0.35]]}, {"site": "V7", "mean": 2.26, "tensor": [[3.27, -0.94, 0.17], [-0.23, 1.5, -0.06], [-1.63, 1.22, 2.0]]}, {"site": "V8", "mean": 1.13, "tensor": [[2.24, 0.35, 0.71], [-0.12, 0.81, 0], [0.95, -0.52, 0.34]]}, {"site": "V9", "mean": -0.3, "tensor": [[-1.09, 0.38, -0.61], [-0.47, 0.16, -0.22], [0.02, -0.74, 0.04]]}, {"site": "S1", "mean": -0.1, "tensor": [[-0.92, -1.06, -1.35], [0.22, -0.45, 0.45], [-0.92, 1.22, 1.07]]}, {"site": "S2", "mean": -1.77, "tensor": [[-1.86, 0.35, 0.47], [0.26, -1.58, -0.36], [0.19, -1.13, -1.87]]}, {"site": "S3", "mean": -1.05, "tensor": [[-0.64, 0.35, -0.44], [0.27, -1.97, -0.65], [-1.03, -0.72, -0.53]]}, {"site": "S4", "mean": -0.57, "tensor": [[-0.14, -0.31, -0.31], [-0.22, -0.44, 0.64], [-1.54, 0.32, -1.14]]}, {"site": "S5", "mean": -1.19, "tensor": [[-2.67, -0.02, -0.58], [0.07, -0.66, 0.72], [1.36, 1.21, -0.26]]}, {"site": "S6", "mean": -2.03, "tensor": [[-2.77, 0.55, 0.51], [-0.02, -0.88, -0.11], [0.95, -0.57, -2.43]]}, {"site": "S7", "mean": -1.76, "tensor": [[-2.37, 0.58, 0.52], [0.27, -1.89, -0.45], [1.8, -1.22, -1.02]]}, {"site": "S8", "mean": -1.11, "tensor": [[-0.66, -0.48, -0.74], [-0.08, -0.51, 0.44], [-1.16, 0.86, -2.16]]}], "infrared_active_frequencies_cm-1": [116, 137, 146, 146, 153, 161, 164, 168, 172, 175, 179, 188, 189, 193, 198, 209, 210, 212, 218, 221, 232, 236, 239, 244, 245, 255, 261, 266, 270, 274, 279, 284, 293, 297, 301, 303, 310, 313, 319, 324, 327, 334, 348, 352, 361, 363, 370, 385], "permittivity_that_each_adds": [1.77, 0.42, 0.04, 0.55, 0.33, 0.2, 0.07, 0.01, 0.07, 0.01, 0.02, 0.01, 0.0, 0.06, 0.03, 0.01, 0.14, 0.01, 0.05, 0.14, 0.09, 0.02, 0.01, 0.07, 0.33, 0.04, 0.09, 0.02, 0.01, 0.18, 0.04, 0.03, 0.01, 0.18, 0.15, 0.09, 0.17, 0.07, 0.21, 0.01, 0.04, 0.07, 0.04, 0.05, 0.08, 0.07, 0.02, 0.12], "other_optical_frequencies_cm-1": [], "highest_polar_longitudinal_frequency_cm-1": 392}, "ground_state": {"method": "r²SCAN", "program": "dft", "energy_above_hull_meV_per_atom": 137, "magnetic_order": "antiferromagnetic"}, "notes_on_the_results": {"notes": ["In r²SCAN the gap is under 0.3 eV, so the crystal was relaxed again in r²SCAN+U, with a U of 1 eV on V. These results are for that crystal, and the structure that is given is the one from which it began. The new cell is 7.0% larger, and its gap on the k-mesh is 0.43 eV.", "Of the 6.23 that the ions add to the mean permittivity, 1.77 comes from the vibration at 116 cm⁻¹ (kinetic energy 72% V and 28% S) and 0.55 from that at 146 cm⁻¹ (63% V and 37% S). The polar vibrations' mean frequency, weighted by what each adds and taken over inverse squares, is 159 cm⁻¹.", "The lowest optical vibration's kinetic energy is 72% V and 28% S, and the highest one's 75% S and 25% V.", "Where the gap without exact exchange is narrow or closed, as it is here, HSE06's electronic permittivity can be far off.", "For comparison, the crystal was relaxed again and calculated wholly in PBEsol, with a U of 2.4 eV on V. Against the new cell's, its volume there is 3.5% smaller. Its gap on the k-mesh is then 0.39 eV. That gives a mean electronic permittivity of 20.21 and a static one of 24.8, with the lowest vibration at 118 cm⁻¹. That relaxation, and any run in PBEsol with phonons or Berry phases, count in this record's times, but not in its values.", "The remaining notes are on the crystal's structure and ground state.", "The crystal's relaxation moved far from the starting structure.", "Calculated moments can open a gap as narrow as this crystal's in one that is really a metal, as r²SCAN's do in TaSe₂, though a real gap may also be wider."]}, "run_times": {"this_property": ["r²SCAN+U single point, 10 runs (34 atoms, spin-polarised): from 23 s (24 k-points) to 1.8 min (96 k-points) on 16 vCPUs (AMD EPYC), summing to 7.6 min.", "r²SCAN+U search for the lowest filling of the orbitals (34 atoms, 8 k-points, spin-polarised, light settings): 25 s on 16 vCPUs (AMD EPYC).", "r²SCAN+U relaxation (34 atoms, 45 k-points, spin-polarised, 8 steps): 2.2 min on 16 vCPUs (AMD EPYC).", "r²SCAN+U single point with band energies, 3 runs (34 atoms, 72 k-points, spin-polarised): from 77 s (bands at 15 k-points) to 3.3 min (bands at 101 k-points) on 16 vCPUs (AMD EPYC), summing to 6.6 min.", "r²SCAN+U finite-difference Γ-point phonons with their ground state (34 atoms, 72 k-points, spin-polarised): 2.2 h on 16 vCPUs (AMD EPYC).", "r²SCAN+U single point with Berry-phase polarisation, 103 runs (34 atoms, 96 k-points, spin-polarised): 13 to 27 min each on 16 vCPUs (AMD EPYC), summing to 30 h.", "HSE06 single point (34 atoms, 18 k-points, spin-polarised): 57 min on 16 vCPUs (AMD EPYC).", "HSE06 DFPT permittivity and Born charges with their ground state (34 atoms, 18 k-points, further k-points of its own for the field's response, spin-polarised): 55 min on 32 vCPUs (AMD EPYC).", "PBEsol+U single point, 10 runs (34 atoms, spin-polarised): from 24 s (24 k-points) to 1.8 min (96 k-points) on 16 vCPUs (AMD EPYC), summing to 6.5 min.", "PBEsol+U search for the lowest filling of the orbitals (34 atoms, 8 k-points, spin-polarised, light settings): 79 s on 4 vCPUs (AMD EPYC).", "PBEsol+U relaxation (34 atoms, 36 k-points, spin-polarised, 7 steps): 2.0 min on 16 vCPUs (AMD EPYC).", "PBEsol+U single point with band energies, 2 runs (34 atoms, 80 k-points, spin-polarised): 3.0 min (bands at 52 k-points) and 3.4 min (bands at 155 k-points) on 16 vCPUs (AMD EPYC).", "PBEsol+U DFPT Γ-point phonons, permittivity and Born charges with their ground state (34 atoms, 80 k-points, further k-points of its own for the field's response, spin-polarised): 32 min on 16 vCPUs (AMD EPYC).", "Together these used 581 vCPU-hours."]}}